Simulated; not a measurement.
{"formula": "Na2LaSbS4", "space_group": "Imma", "property": "refractive index and optical absorption", "method": {"name": "r²SCAN by independent particles, moved to HSE06's gap, without excitons, local fields, phonons or spin–orbit coupling", "program": "dft", "known_error": "In our tests on 54 crystals with direct gaps over 1.2 eV, it missed the refractive index measured below the gap by 3% on average, while Abbe numbers were about a quarter too high, and absorption near the edge was often only half the measured."}, "notes": ["r²SCAN misplaces the f levels of La, so the transitions from or to them are unreliable.", "The onsets share the error of HSE06's gap. In our tests on 150 semiconductors to which it gave 1 to 4 eV, HSE06 missed the measured gap by 0.3 eV on average, and was up to about 1 eV too narrow in ionic ones.", "Coordinates of k are in the reciprocal axes of the conventional cell.", "The remaining notes are on the crystal's structure and ground state.", "The gap in r²SCAN is typically 20 to 30% too narrow, by our tests."], "structure": {"cell": {"a": 8.036, "b": 8.335, "c": 11.568}, "sites": [["Na", "4a", 0, 0, 0], ["Na", "4c", 0.25, 0.25, 0.25], ["La", "4b", 0, 0, 0.5], ["Sb", "4d", 0.25, 0.25, 0.75], ["S", "8h", 0, 0.0169, 0.7488], ["S", "8i", 0.2462, 0.25, 0.5096]], "relaxed_in": "r²SCAN", "starting_structure": "a calculated one from the Alexandria database"}, "values": {"refractive_index_at_long_wavelengths": 2.63, "electronic_permittivity": 6.91, "refractive_index_at_589_nm": 2.92, "refractive_index_at_589_nm_by_polarisation": {"along a": 3.01, "along b": 2.87, "along c": 2.9}, "birefringence_at_long_wavelengths": 0.079, "birefringence_at_589_nm": 0.137, "abbe_number": null, "onset_of_direct_absorption_at_1_per_μm_eV": 2.65, "onset_above_band_gap_eV": 0.55, "onset_of_direct_absorption_at_10_per_μm_eV": 2.83, "direct_absorption_at_589_nm_per_μm": 0, "efficiency_of_an_ideal_solar_cell_0.5_μm_thick_by_direct_absorption_percent": 7.2}, "ground_state": {"method": "r²SCAN", "program": "dft", "energy_above_hull_meV_per_atom": 35, "magnetic_order": "none"}, "notes_on_the_results": {"notes": ["Every transition is moved up by 0.36 eV, which makes the least direct gap 2.65 eV, as in HSE06. The band gap in HSE06 is 2.10 eV, and without phonons nothing is absorbed between the two.", "The transition across r²SCAN's least direct gap, at the zone-boundary point k = (0, 0.5, 0.5), is allowed: its Kane energy 2|p|²/m is 1.11 eV, as a mean over polarisations (0.00 along a, 2.4 along b and 0.93 along c).", "The polarisations' onsets lie close together: their spread, from where one reaches 1 per μm to where all do, is 0.06 eV.", "Up to 10 eV, the mean ε₂, smoothed by 0.1 eV, has peaks of 10 at 3.8 eV, 13 at 4.7 eV and 6.0 at 7.5 eV.", "The mean index rises by 0.3599 from 656 to 486 nm, for an Abbe number of 5.4, which doesn't count, since the crystal absorbs at or near those wavelengths.", "Sunlight (AM1.5G) offers 12.5 mA/cm² above the band gap of 2.10 eV, of which a film 500 nm thick on a mirror, with no reflection at its front, absorbs 4.4 by direct transitions. With only the radiative loss of a perfect absorber with that gap, a film's efficiency would be 7.2%. With so indirect a gap a real film also absorbs with a phonon's help, as silicon does, and could be far more efficient.", "Spin–orbit coupling, which is left out, narrows the band gap by 0.05 eV, but hardly changes the least direct one."]}, "run_times": {"this_property": ["HSE06 single point with band energies (16 atoms, 3×3×3 k-mesh, bands at 6 k-points): 31 s on 16 vCPUs (Intel Xeon).", "r²SCAN single point with independent-particle optics (16 atoms, 48 k-points, 164 bands, k·p interpolation between the k-points): 98 s on 4 vCPUs (Intel Xeon).", "r²SCAN single point with independent-particle optics (16 atoms, 48 k-points, 1 k-point for the optics, 52 empty bands): 25 s on 4 vCPUs (Intel Xeon).", "Together these used 16 vCPU-minutes."]}}